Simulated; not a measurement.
{"formula": "Ba2GeP2", "space_group": "P2_1/c", "property": "point defect", "of": {"defect": "Ge vacancy"}, "method": {"name": "r²SCAN+rVV10 supercell at one k-point, searched from several starting structures in PBEsol, corrected for its size, and set against HSE06's band edges", "program": "VASP 6.6.1, with our DFT code for the band edges and the permittivity, and pydefect 0.10.1 for the correction"}, "notes": ["Charges from +2 to −4 were calculated, in a supercell of 60 atoms whose images lie 9.5 Å apart. There, at one mean-value k-point, away from Γ, VASP relaxed 33 defect structures with PBEsol, and then, with r²SCAN+rVV10, the best at each charge that the defect held. A relaxation stops, often at its first step in the second functional, once it is predicted to gain under 4 meV more in the first or 8 meV in the second, and that gain is counted. One that runs out of steps may have up to 50 meV left. The size correction (after Kumagai and Oba) uses a static permittivity of 14.8 to 19.2 by axis.", "At the higher charges, the vacancy's holes can bond the anions around it in many ways. So further starting structures brought those anions together, or moved one towards the empty site. The most promising new structures, if any, were also relaxed in r²SCAN+rVV10, and count where it finds them clearly lower. A still lower one isn't ruled out."], "caution": "Some of these results are doubtful; see the notes after them.", "values": {"host_band_gap_eV": 0.94, "stable_charges": [2, 1, 0, -1], "transition_levels": [{"charges": "+2/+1", "above_valence_band_eV": 0.47, "below_conduction_band_eV": 0.47}, {"charges": "+1/0", "above_valence_band_eV": 0.53, "below_conduction_band_eV": 0.41}, {"charges": "0/-1", "above_valence_band_eV": 0.79, "below_conduction_band_eV": 0.15}], "formation_energy_with_fermi_level_at_valence_band_top_eV": {"+2": 0.11, "+1": 0.58, "0": 1.11, "-1": 1.9, "-2": 3.03, "-3": 4.11, "-4": 5.43}, "formation_energy_with_fermi_level_in_mid_gap_eV": 1.05, "growth_for_these_energies": {"favours_the_defect": "most", "chemical_potentials_from_elements_at_0_K_eV": {"Ge": -0.33}, "in_equilibrium_with": ["solid Ba₄GeP₄ from the Materials Project"]}, "opposite_growth": {"chemical_potentials_from_elements_at_0_K_eV": {"Ge": 0.0}, "in_equilibrium_with": ["elemental Ge"], "adds_to_formation_energy_eV": 0.33}, "unpaired_electrons": {"+2": 0, "+1": 1, "0": 0, "-1": 1}, "capture_of_a_carrier": {"charge_before": 2, "captures": "electron", "zero_phonon_line_eV": 0.47, "relaxation_energy_eV": 0.32, "mean_phonon_energy_meV": null, "huang_rhys_factor": null, "classical_barrier_to_nonradiative_capture_eV": null, "emission_peak_if_radiative_eV": null, "emission_width_at_300_K_eV": null}}, "structure": {"cell": {"a": 8.561, "b": 9.536, "c": 7.493, "beta": 105.97}, "sites": [["Ba", "4e", 0.0077, 0.1427, 0.2611], ["Ba", "4e", 0.4805, 0.6628, 0.0993], ["Ge", "4e", 0.357, 0.0296, 0.9737], ["P", "4e", 0.2369, 0.5988, 0.6582], ["P", "4e", 0.2446, 0.096, 0.6726]], "relaxed_in": "r²SCAN+rVV10", "starting_structure": "a calculated one from the Materials Project"}, "ground_state": {"method": "r²SCAN+rVV10", "program": "our DFT code", "energy_above_hull_meV_per_atom": 0, "magnetic_order": "none"}, "notes_on_the_results": {"notes": ["Aligned by the mean electrostatic potential, HSE06's valence-band top lies 0.19 eV below r²SCAN+rVV10's, and its conduction-band bottom 0.10 eV above r²SCAN+rVV10's, whose gap is 0.65 eV with the supercell's settings. Unless it is said below, a deep level stays put while those edges move, so its depth changes by that edge's shift.", "At a charge of −1, with one unpaired electron and 45% of the atoms' spin on one Ge and one P, one P atom nearby moves 2.3 Å, into the empty site, and then has 1 P at 2.18 Å and 1 Ge at 2.44 Å. At a charge of 0, one P atom nearby moves 2.3 Å, into the empty site, and then has 1 P at 2.16 Å and 1 Ge at 2.33 Å. At a charge of +1, with one unpaired electron, one P atom nearby moves 2.3 Å, into the empty site, and then has 1 P at 2.15 Å and 1 Ge at 2.32 Å. At a charge of +2, one P atom nearby moves 2.3 Å, into the empty site, and then has 1 P at 2.15 Å and 1 Ge at 2.33 Å.", "At a charge of −2 it or the atoms near it can rearrange, but the best such structure that was found misses being stable by 0.18 eV where it comes nearest: its 2 nearest P (at first 2.29 Å away) move by 0.1 to 0.6 Å outwards, and its nearest Ge (at first 2.44 Å away) moves about 0.15 Å outwards, and one Ge and one P have formed a bond of 2.54 Å.", "At a charge of +2 the defect can capture an electron from the conduction-band bottom, which frees 0.47 eV. The atoms then rearrange, by 18.1 amu^½ Å in mass-weighted distance, and give 0.32 eV to phonons, so the emission peaks at 0.15 eV. Of that relaxation, 0.04 eV is the correction for the cell's size, mostly for the ions' polarisation beyond it. The motion and its forces are only those within the cell. An atom moves by 1.5 Å or more, so that distance is too long if a like site lies nearer. By the forces that set off that motion, the phonons' mean energy is 13 meV, and so the Huang–Rhys factor is 25. That makes the band 0.15 eV wide at half its height in the cold, and 0.31 eV at 300 K. The two states' parabolas cross 0.02 eV up, which is the classical barrier to capture without light. Any error in HSE06's gap passes into these energies. One pair of parabolas doesn't describe so long a move, so the phonons' energy, the Huang–Rhys factor and the barrier can't be trusted. By these energies so much of what the capture frees goes to phonons that it would hardly give light, so its peak and width are only for information. In our tests in GaN, this method's emission peaks were 0.15 to 0.9 eV too low.", "The charge +1 is stable by only 0.03 eV, which is within this method's error, so it may not be stable at all. Only the nearest neighbours are listed, so longer bonds may be left out.", "The remaining notes are on the crystal's structure and ground state.", "At its size, the gap in r²SCAN+rVV10 is typically 20 to 40% too narrow, by our tests, and can be under half the real one."], "on_the_method": {"known_error": "This sort of defect wasn't checked systematically, but donors' levels deeper than 0.1 eV were 0.4 eV from measured ones on average, and anion vacancies' 0.6 eV; formation energies were 0.5 eV off for Schottky and Frenkel pairs, nearly all in halides, and a like calculation of neutral oxygen vacancies was 0.8 eV off."}}, "run_times": {"this_property": ["Our DFT code, r²SCAN single point (20 atoms, 20 k-points): 18 s on 4 vCPUs (AMD EPYC).", "Our DFT code, r²SCAN single point (20 atoms, 72 k-points): 11 s on 16 vCPUs (AMD EPYC).", "Our DFT code, r²SCAN single point with band energies, 5 runs (20 atoms): from 12 s (36 k-points, bands at 4 k-points) to 28 s (40 k-points, bands at 103 k-points) on 16 vCPUs, summing to 95 s.", "Our DFT code, HSE06 single point with band energies (20 atoms, 36 k-points, bands at 2 k-points): 4.2 min on 32 vCPUs (Intel Xeon).", "Our DFT code, r²SCAN DFPT Γ-point phonons, permittivity and Born charges with their ground state (20 atoms, 40 k-points, further k-points of its own for the field's response): 3.3 min on 16 vCPUs (Intel Xeon).", "pydefect, finite-size charge corrections, 48 runs: 1 to 6 s each on 4 vCPUs, summing to 2.0 min.", "Its runs, timed or not, include those on the perfect crystal, and any on an element, but not those behind its hull of competing phases."]}}